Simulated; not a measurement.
{"formula": "CaIn2Si2O8", "space_group": "P2_1/c", "property": "spin–orbit splittings at the band edges", "method": {"name": "r²SCAN with spin–orbit coupling", "program": "dft", "known_error": "In our tests on 11 semiconductors with no atom heavier than tellurium, r²SCAN's split-off energies were typically 5% under the measured ones (in Carrier and Wei, arXiv:cond-mat/0403409), while its gaps are usually too narrow, and its spin splittings have had only one test against measurement (Sakano et al., arXiv:1205.3005)."}, "notes": ["The bands, and so the gap, were made self-consistent with spin–orbit coupling, with no atom moved.", "The crystal has an inversion, which with time reversal keeps every level twofold, so no band's spins are split.", "Coordinates of k are in the reciprocal axes of the conventional cell.", "The remaining notes are on the crystal's structure and ground state.", "The gap in r²SCAN is typically 20 to 30% too narrow, by our tests."], "values": {"r²SCAN_gap_without_the_coupling_eV": 3.49, "r²SCAN_gap_with_the_coupling_eV": 3.49, "valence_top_at": "zone-boundary point k = (0, 0.5, 0)", "conduction_bottom_at": "Γ", "valence_spin_splitting_meV": 0, "valence_spin_splitting_coefficient_α_eV_Å": 0, "conduction_spin_splitting_meV": 0, "conduction_spin_splitting_coefficient_α_eV_Å": 0}, "structure": {"cell": {"a": 5.008, "b": 8.977, "c": 9.21, "beta": 114.87}, "sites": [["Ca", "2a", 0, 0, 0], ["In", "4e", 0.0616, 0.1099, 0.66], ["Si", "4e", 0.3578, 0.6722, 0.2427], ["O", "4e", 0.1861, 0.6698, 0.7136], ["O", "4e", 0.2564, 0.5516, 0.3426], ["O", "4e", 0.2606, 0.5823, 0.0714], ["O", "4e", 0.289, 0.1983, 0.1651]], "relaxed_in": "r²SCAN", "starting_structure": "a calculated one from the Open Quantum Materials Database"}, "ground_state": {"method": "r²SCAN", "program": "dft", "energy_above_hull_meV_per_atom": 83, "magnetic_order": "none"}, "notes_on_the_results": {"notes": ["Without the coupling, neither edge is a threefold level that lies clear of the other bands, so no split-off energy is given.", "The remaining notes are on the crystal's structure and ground state.", "The crystal's relaxation began in space group P2_1 with 26 atoms in the primitive cell, and ended within 0.03 Å of the higher symmetry of space group P2_1/c."]}, "run_times": {"this_property": ["r²SCAN+SOC single point with band energies (26 atoms, 36 k-points, with a search for the band edges over many further k-points): 35 s on 16 vCPUs (AMD EPYC)."]}}